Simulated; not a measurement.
{"formula": "CsBiO2", "space_group": "C2/c", "property": "lattice thermal conductivity", "of": {"temperature_K": 300}, "method": {"name": "the phonons' Boltzmann equation with three-phonon, four-phonon and isotope scattering, and wave-like tunnelling between branches, on forces from r²SCAN", "program": "The DFT code, phono3py 4.13 and FourPhonon 1.3, with our own scripts for the force constants", "known_error": "In our test of r²SCAN near 300 K on 7 crystals with such strongly damped phonons, it was typically a factor of 1.4 from the measured value, and mostly too low."}, "notes": ["The crystal is taken as perfectly ordered, and any mixing of its elements on one kind of site, as in a solid solution, would usually lower the conductivity, and greatly if their masses differ widely.", "The conductivity is a mean over directions, for the perfect lattice as it is at 0 K, whether or not that survives to this temperature.", "The force constants were fitted to the forces in 178 randomly displaced supercells, with Born charges found by perturbation theory with r²SCAN.", "The strongest bonds set the cubic forces' share, which says little of a loosely held atom.", "The carriers' medians are weighted by the heat that each mode carries, and that of the free path needn't be the product of the other two. These medians follow whichever modes still carry the heat, so more scattering can raise them.", "The carriers' speed along a direction is only its part that way, and the figures that name no direction are of the mean.", "Branches are counted from the lowest at each wavevector.", "The phonons' mesh has 1,386 wavevectors, and a listed mode's share of the heat is that of all its equivalent wavevectors together. The modes nearest Γ also stand for the longer waves that the mesh misses, so their shares, and those of the lowest frequencies, depend on the mesh. The four-phonon rates are sampled at random, so the lifetime and share of a mode that is scattered mostly that way can be far off.", "Tunnelling between branches is in the conductivity, and is left out of the shares of the heat and of the medians.", "Wavevectors q are in the reciprocal axes of the conventional cell. After ≡ comes the shortest equivalent one.", "The vibrations are calculated without spin–orbit coupling, which can shift them with such heavy atoms."], "caution": "Some of these results are doubtful; see the notes after them.", "values": {"conductivity_W_per_m_K": 1.4, "conductivity_by_axis_W_per_m_K": {"a": 1.3, "b": 0.58, "c": 2.3}, "principal_conductivities_W_per_m_K": [0.58, 1.2, 2.3], "isotopically_pure_conductivity_W_per_m_K": 1.4, "conductivity_in_100_nm_grains_W_per_m_K": 1.1, "conductivity_by_axis_within_one_100_nm_grain_W_per_m_K": {"a": 1.1, "b": 0.48, "c": 1.9}, "frequency_below_which_heat_is_carried_in_100_nm_grains_cm-1": {"50%": 36, "90%": 321}, "percent_of_heat_by_the_lowest_three_branches_in_100_nm_grains": 61, "lattice_thermal_diffusivity_mm2_per_s": 0.91, "isochoric_heat_capacity_MJ_per_m3_K": 1.49, "heat_carriers": {"median_free_path_nm": 13, "median_speed_km_per_s": 1.6, "median_lifetime_ps": 9.0, "percent_of_heat_capacity_that_carries_half_the_heat": 1.8}, "heat_carriers_along_the_best_direction": {"median_speed_km_per_s": 1.6, "median_lifetime_ps": 8.9, "percent_of_heat_capacity_that_carries_half_the_heat": 1.0}, "heat_carriers_along_the_worst_direction": {"median_speed_km_per_s": 0.86, "median_lifetime_ps": 9.0, "percent_of_heat_capacity_that_carries_half_the_heat": 0.76}, "frequency_below_which_heat_is_carried_cm-1": {"50%": 32, "90%": 298}, "percent_of_heat_by_frequency_cm-1": {"0 to 50": 70, "50 to 100": 8, "100 to 150": 2, "150 to 200": 1, "200 to 250": 4, "250 to 300": 5, "300 to 350": 3, "350 to 400": 1, "400 to 450": 0, "450 to 500": 2, "over 500": 3}, "percent_of_heat_by_branch": {"1": 16, "2": 25, "3": 28, "4": 1, "5": 2, "6": 2, "7 to 24": 27}, "modes_that_carry_the_most_heat": [{"branch": 3, "at": "q = (1/9, 0, −1/11)", "equivalent_wavevectors": 2, "frequency_cm-1": 18, "speed_km_per_s": 3.4, "lifetime_ps": 49, "percent_of_heat": 2.7}, {"branch": 3, "at": "q = (1/9, 1/7, −1/11)", "equivalent_wavevectors": 4, "frequency_cm-1": 21, "speed_km_per_s": 3.1, "lifetime_ps": 28, "percent_of_heat": 2.1}, {"branch": 3, "at": "q = (0, 1/7, 1/11)", "equivalent_wavevectors": 4, "frequency_cm-1": 22, "speed_km_per_s": 3.0, "lifetime_ps": 25, "percent_of_heat": 1.7}, {"branch": 3, "at": "q = (1/9, 0, 0)", "equivalent_wavevectors": 2, "frequency_cm-1": 15, "speed_km_per_s": 3.0, "lifetime_ps": 42, "percent_of_heat": 1.6}, {"branch": 3, "at": "q = (1/9, 1/7, 0)", "equivalent_wavevectors": 4, "frequency_cm-1": 17, "speed_km_per_s": 2.7, "lifetime_ps": 28, "percent_of_heat": 1.6}, {"branch": 2, "at": "q = (0, 0, 1/11)", "equivalent_wavevectors": 2, "frequency_cm-1": 13, "speed_km_per_s": 2.2, "lifetime_ps": 67, "percent_of_heat": 1.5}, {"branch": 3, "at": "q = (0, 0, 1/11)", "equivalent_wavevectors": 2, "frequency_cm-1": 20, "speed_km_per_s": 3.3, "lifetime_ps": 29, "percent_of_heat": 1.5}, {"branch": 2, "at": "q = (0, 1/7, 1/11)", "equivalent_wavevectors": 4, "frequency_cm-1": 14, "speed_km_per_s": 2.0, "lifetime_ps": 36, "percent_of_heat": 1.2}], "heat_capacity_weighted_anharmonic_linewidth_percent_of_frequency": 4.8, "cubic_forces_at_classical_thermal_displacements_percent_of_harmonic": 21, "four_phonon_percent_of_heat_carrying_phonons_scattering": 16, "tunnelling_percent_of_conductivity": 10}, "structure": {"cell": {"a": 8.308, "b": 9.403, "c": 5.976, "beta": 122.69}, "sites": [["Cs", "4e", 0, 0.1417, 0.25], ["Bi", "4e", 0, 0.5869, 0.25], ["O", "8f", 0.1752, 0.4469, 0.208]], "relaxed_in": "r²SCAN", "starting_structure": "a calculated one from the Materials Project"}, "ground_state": {"method": "r²SCAN", "program": "dft", "energy_above_hull_meV_per_atom": 0, "magnetic_order": "none"}, "notes_on_the_results": {"notes": ["The direction of the lowest principal value lies along b.", "The conductivity would be 22% higher without four-phonon scattering, and 1% lower in the relaxation-time approximation.", "Our own correction for the longest sound waves, which phono3py's mesh samples poorly, gives 8% of the conductivity.", "The grains' walls are taken to scatter every phonon. The conductivity in grains includes 0.14 W/(m K) of tunnelling, which was calculated again with the walls' scattering added to the modes' widths. The values by axis within one grain include tunnelling.", "Tunnelling isn't calculated again for the mean values without four-phonon scattering and with one isotope of each element, but is held at 0.14 W/(m K).", "By the fitted force constants, the lowest optical mode at Γ is 47 cm⁻¹, with 81% of its kinetic energy on Bi and 18% on O; and the lowest mode of the waves that double the cell, at the zone-boundary point q = (1, 0, 0) ≡ (0, 1, 0), is 23 cm⁻¹, with 66% of its kinetic energy on Bi and 25% on Cs. Under 40 cm⁻¹ the fit can be off by tens of cm⁻¹, and can hide a weak instability. A mode can be low because its atoms are heavy, so these shares needn't show which atom is held most loosely.", "At 300 K its phonons are strongly damped. Heat then also shifts their frequencies, which is left out, and can change the value by a third or more.", "A separate calculation of its harmonic spectrum, by frozen waves, found no imaginary mode at its own wavevectors.", "The remaining notes are on the crystal's structure and ground state.", "Without spin–orbit coupling, a wide gap in r²SCAN of an oxide of Bi is typically within about 10% of the measured edge of absorption."]}, "run_times": {"this_property": ["Drawing of randomly displaced supercells: 2 s on 4 vCPUs (AMD EPYC).", "r²SCAN single point, 176 runs: from 7 s (24 atoms, 4 k-points) to 25 s (32 atoms, 2×2×2 k-mesh) on 4 vCPUs (AMD EPYC), summing to 45 min.", "r²SCAN single point, 6 runs (40 atoms): from 8 s (2×2×2 k-mesh) to 12 s (9 k-points) on 16 vCPUs (AMD EPYC), summing to 60 s.", "r²SCAN DFPT permittivity and Born charges with their ground state (8 atoms, 80 k-points, further k-points of its own for the field's response): 13 s on 16 vCPUs (Intel Xeon).", "phono3py and FourPhonon, phonon Boltzmann transport with three-phonon scattering and randomly sampled four-phonon processes, after a fit of force constants to given forces (8 atoms, 1,386 three-phonon q-points): 6.6 min on 16 vCPUs (AMD EPYC).", "Together these used 5.1 vCPU-hours."]}}